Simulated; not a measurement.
{"property": "core-level binding energies and their shifts (XPS)", "surface": "α-cristobalite SiO₂(101) with 4.9 single silanols per nm²", "species": "Zr(NMe2)4 (tetrakis(dimethylamido)zirconium), adsorbed whole. Its Zr is near enough to the surface's H for a long or partial bond. It accepts 2 hydrogen bonds.", "structure_from": "r²SCAN+rVV10 in our DFT code relaxed it, after a search with a learned potential. It's the lowest structure found in which the adsorbate stays whole, but the search also met a lower product of a reaction. In that functional it lies at -1.22 eV from the clean slab and the free adsorbate.", "series": ["Core levels after adsorption of compounds of Zr on α-cristobalite SiO₂(101) with 4.9 single silanols per nm², changing the ligands", "Core levels after adsorption of the compounds M(NMe2)4 on α-cristobalite SiO₂(101) with 4.9 single silanols per nm², changing the central atom M", "Core levels after adsorption of Zr(NMe2)4 on hydroxylated crystalline oxides, changing the oxide", "Core levels after adsorption of Zr(NMe2)4 on hydroxylated SiO₂, changing its form and face", "Core levels after adsorption of Zr(NMe2)4 on the metals, nitrides and oxides that meet in selective deposition, changing the surface", "Core levels after adsorption of Zr(NMe2)4 on α-cristobalite SiO₂(101), changing how the surface is ended"], "slab": "The slab was cut from the bulk crystal, with two sheets of tetrahedra. Its lowest layers are held at the bulk's places, and their cut bonds are capped with H. Its top was annealed with the learned potential PET-MAD-S 1.6, and r²SCAN+rVV10 then chose among several forms. Here its cell has 64 O, 32 Si, 40 H, Zr, 8 C and 4 N in all, on 1.63 nm², which makes 0.61 of the added species per nm².", "definition": "A binding energy is the energy that takes one electron out of that atom's core shell, with the other electrons relaxed and the nuclei held, as in the main line of an X-ray photoelectron spectrum (XPS). It counts from the clean face's vacuum level, with the substrate's own lines held where they are on the clean face, as spectra are aligned in practice. A measured spectrum counts from the sample's Fermi level, and so lies several eV lower, so it's the distances between the lines here, the substrate's included, that compare with one. A shift is this line less the other, so that a positive one is a higher binding energy. Its initial-state part is the change in the depth of the shell's Kohn–Sham level without a hole, and its final-state part is the rest, which is negative where the hole is better screened. Satellites, multiplets and vibrations are left out.", "method": "Plane-wave PAW DFT in VASP 6.6.1, in r²SCAN, HSE06 and PBEsol, all on that one structure, with a cutoff of 450 eV, real-space projectors, Gaussian smearing of 0.05 eV, the Γ point, and the Coulomb kernel cut off across the vacuum. The PAW files are O, Si_GW, H, Zr_sv, C and N_GW. Each energy is the difference of two self-consistent total energies, with and without the hole (ΔSCF). The hole is spherical and has no spin, and the rest of the core is frozen. The runs have no spin. The electron leaves the slab. Our own classical correction turns the thin slab, with a hole in every cell, into a thick solid with one hole. It treats the hole as a charge in a layered dielectric (after Komsa and Pasquarello, Phys. Rev. Lett. 110, 095505, 2013), whose permittivity is the slab's own answer to a field in r²SCAN. With a hole the bands' fillings are held, with few or no empty bands, so VASP's warnings of too few bands and of their order are expected. The energy is minimised until a step gains under 3 meV, or for at most 16 steps (twice, if those still gain over 30), in PBEsol from the ground state's orbitals, and then in each other functional from the last one's. That aims at the state which grows out of the ground state, though where the hole pulls an empty level down, electrons can drift into it. Charges are Bader's, from critic2, and count the hole's own. They're only a rough guide to a shift, since a hole makes its atom's basin swell, and the border between two atoms of one element moves easily. So a species' gain of Bader electrons overstates what the hole draws from the slab, most of all where its atom is bonded to the surface. A bond here is a distance within about 0.4 Å of the sum of two covalent radii.", "scale": "The calculation gives only differences, so each functional is made to match one measured line of each element, which no shift depends on: Zr 3d5/2 at 178.8 eV from the Fermi level in zirconium (as given by the X-Ray Data Booklet), with HSE06 made to match r²SCAN on ZrCl4 gas instead; N 1s at 405.52 eV in NH3 gas (as given by Jana and Herbert, 2023); C 1s at 290.84 eV in CH4 gas (as given by Wang and Chong, 2025); O 1s at 539.9 eV in H2O gas (as given by Ozaki et al., 2016); Si 2p3/2 at 107.1 eV in SiH4 gas (our estimate from the 107.3 eV that Ozaki et al., 2016 give for Si 2p, which we take for the doublet's centre). ", "known_errors": "Our lab check was on OH, water and small molecules on oxides, half of them on TiO₂. r²SCAN missed 14 measured shifts between two lines of one element in one sample by 0.30 eV on average, or 11% of their mean size (HSE06 by 0.31 eV and PBEsol by 0.29 eV), and by 1.1 at most, and had the right sign in 14 of the 14 of 0.2 eV or more. It missed 4 distances between lines of unlike elements by 0.34 eV on average, or 0.16% (HSE06 by 0.26 eV and PBEsol by 0.53 eV), and by 0.5 at most. That met our own marks. It had no case like this one, with such a species on this sort of substrate, so these values' errors may be larger. A transition metal's own line in a compound is less sure: r²SCAN missed 6 measured shifts of Ti, Cr, Fe and Co between gases by 0.45 eV on average, or 18% (HSE06 by 0.30 eV). The scale of Zr is set in a metallic crystal, and carries over to other materials less well. On such scales r²SCAN's binding energies of gases were off from measurements by -0.1 to +0.1 eV for Sn, -1.2 to -0.3 eV for Ti, -1.1 to -0.3 eV for Cr, +0.3 to +0.4 eV for Fe and +0.2 to +0.9 eV for Co (at most 0.3%), and no other element was tested. A distance between such a line and another element's has that error too, and shifts between like compounds should be surer. On the molecules by which we chose the PAW files, r²SCAN's shifts differed on average from those of all-electron PySCF, whose whole core relaxes, by 0.05 eV for Zr (2%; 4 molecules; 0.05 eV in the final-state part alone), 0.04 eV for N (1%; 8 molecules; 0.02 eV in the final-state part alone), 0.05 eV for C (1%; 10 molecules; 0.03 eV in the final-state part alone), 0.03 eV for O (2%; 8 molecules; 0.05 eV in the final-state part alone) and 0.18 eV for Si (7%; 6 molecules; 0.11 eV in the final-state part alone). In tests on a few insulators and semiconductors, a line moved by 0.03 eV on average and 0.16 at most with the holes twice as far apart, at the same coverage (21 holes, in PBEsol); by 0.03 eV on average and 0.10 at most with a thicker slab (9 holes, in PBEsol); by 0.01 eV on average and 0.08 at most with a finer k-mesh (15 holes, in PBEsol); by 0.03 eV on average and 0.13 at most with a cutoff of 600 eV and exact projectors (9 holes, in r²SCAN). Between our thin slabs of one compound, the distance of the substrate's own lines from each other varies by up to about 0.4 eV (0.7 in SrTiO₃). No shift of a surface species from a free molecule was checked against measurements, and such a one also has the error of the face's vacuum level. The lines are for this coverage, and include the field of the species in the other cells. In three PBEsol tests outside metals, a quarter of the coverage moved a line by 0.14 to 0.37 eV, or 14 to 27% of the species' change to the vacuum level. A line also depends on its structure: bonds 0.02 Å shorter moved one molecule's Hf 4f by 0.22 eV.", "substrate": {"about": "Its own lines are of a hole on one atom near the clean slab's middle, which is only 4 Å under its outermost atoms, moved by their initial-state shifts to the mean of that element's atoms there.", "binding_energy_eV": {"Si 2p3/2": {"r²SCAN": 108.64, "HSE06": 108.69, "PBEsol": 108.4}, "O 1s": {"r²SCAN": 537.97, "HSE06": 537.95, "PBEsol": 537.94}}, "electronic_permittivity_in_the_slab's_middle_in_r²SCAN": 2.2, "change_of_the_vacuum_level_from_the_clean_face's_in_r²SCAN_eV": -0.92}, "lines": [{"line": "Zr 3d5/2", "atom": "Zr1", "which_is": "Zr in Zr(NMe2)4 (which has no bond to the surface), bonded to 4 N", "atoms_like_it_with_itself": 1, "bond_lengths_ang": {"N": [2.02, 2.05, 2.09, 2.12]}, "height_over_the_clean_face's_outermost_heavy_atom_ang": 2.9, "binding_energy_eV": {"r²SCAN": 186.02, "HSE06": 186.04, "PBEsol": 185.71}, "shifts": [{"from": "free Zr(NMe2)4's Zr bonded to 4 N", "eV": {"r²SCAN": 0.8, "HSE06": 0.82, "PBEsol": 0.78}, "initial-state_part_in_r²SCAN_eV": 1.36, "final-state_part_in_r²SCAN_eV": -0.56}], "in_r²SCAN": {"bader_charge_without_and_with_the_hole_e": [2.33, 2.22], "species'_gain_of_bader_electrons_with_the_hole": 0.08, "correction_for_the_hole's_images_already_included_eV": 2.38}}, {"line": "N 1s", "atom": "N2", "which_is": "N in Zr(NMe2)4 (which has no bond to the surface), bonded to 2 C and Zr", "atoms_like_it_with_itself": 4, "bond_lengths_ang": {"C": [1.45, 1.45], "Zr": [2.02]}, "height_over_the_clean_face's_outermost_heavy_atom_ang": 2.7, "binding_energy_eV": {"r²SCAN": 403.52, "HSE06": 403.57, "PBEsol": 403.67}, "shifts": [{"from": "free Zr(NMe2)4's N bonded to 2 C and Zr", "eV": {"r²SCAN": 0.68, "HSE06": 0.69, "PBEsol": 0.66}, "initial-state_part_in_r²SCAN_eV": 1.27, "final-state_part_in_r²SCAN_eV": -0.59}], "in_r²SCAN": {"bader_charge_without_and_with_the_hole_e": [-1.3, -1.2], "species'_gain_of_bader_electrons_with_the_hole": 0.06, "range_of_the_like_atoms'_initial-state_shifts_from_this_one_eV": [-0.1, 0.16], "correction_for_the_hole's_images_already_included_eV": 2.36}}, {"line": "C 1s", "atom": "C3", "which_is": "C in Zr(NMe2)4 (which has no bond to the surface), bonded to 3 H and N", "atoms_like_it_with_itself": 8, "bond_lengths_ang": {"H": [1.09, 1.1, 1.1], "N": [1.45]}, "height_over_the_clean_face's_outermost_heavy_atom_ang": 1.9, "binding_energy_eV": {"r²SCAN": 291.28, "HSE06": 291.32, "PBEsol": 291.21}, "shifts": [{"from": "free Zr(NMe2)4's C bonded to 3 H and N (the mean of 8 such atoms, at 290.89 eV in r²SCAN, which lie from 290.81 to 290.98)", "eV": {"r²SCAN": 0.39, "HSE06": 0.4, "PBEsol": 0.35}, "initial-state_part_in_r²SCAN_eV": 1.05, "final-state_part_in_r²SCAN_eV": -0.66}], "in_r²SCAN": {"bader_charge_without_and_with_the_hole_e": [0.39, -0.75], "species'_gain_of_bader_electrons_with_the_hole": 0.05, "range_of_the_like_atoms'_initial-state_shifts_from_this_one_eV": [-0.38, 0.14], "correction_for_the_hole's_images_already_included_eV": 2.3}}], "agreement_of_the_functionals": {"shifts_whose_sign_they_agree_on": 3, "shifts_whose_sign_they_disagree_on": 0, "their_mean_span": "0.04 eV, or 6% of the shifts' mean size"}, "structure": {"about": "In Å, with z along the outward normal. The atoms with lines are numbered, and the rest of the species and the slab's nearest atoms follow.", "cell_ang": [[12.857, 0.0, 0.0], [-2.052, 12.692, 0.0], [0.0, 0.0, 25.0]], "atoms": ["Zr1 0.00 0.00 0.00", "N2 1.37 -1.46 -0.19", "C3 -0.14 3.02 -1.00", "C -2.16 -1.77 -1.46", "N -1.84 -0.44 -0.94", "C -3.03 0.18 -0.36", "H -2.55 -2.44 -0.68", "H -2.94 -1.72 -2.24", "H -1.28 -2.23 -1.91", "H -3.81 0.32 -1.13", "H -2.80 1.17 0.04", "H -3.46 -0.43 0.45", "C 2.79 -1.47 -0.49", "C 0.85 -2.78 0.10", "H 3.02 -2.18 -1.29", "H 3.13 -0.49 -0.83", "H 3.38 -1.76 0.39", "H -0.21 -2.73 0.38", "H 1.38 -3.25 0.95", "H 0.93 -3.45 -0.76", "N 0.68 1.89 -0.58", "C 1.95 2.30 0.00", "H -0.28 3.74 -0.18", "H -1.12 2.67 -1.32", "H 0.31 3.57 -1.84", "H 2.48 1.44 0.42", "H 2.61 2.76 -0.74", "H 1.80 3.02 0.82", "C -1.06 1.34 2.49", "N -0.39 0.15 2.01", "C -0.05 -0.75 3.08", "H -1.27 2.04 1.67", "H -2.03 1.11 2.97", "H -0.45 1.88 3.23", "H 0.46 -1.63 2.70", "H 0.61 -0.27 3.82", "H -0.95 -1.09 3.63", "H 1.16 1.27 -2.09", "H -1.90 0.37 -2.44", "H -2.35 3.07 -2.99", "O 1.45 -2.47 -3.21", "H 1.42 -1.51 -3.09", "O -2.56 4.02 -2.97", "H 4.98 -3.14 -2.84", "O 5.21 -2.21 -2.85", "O 1.43 0.82 -2.95", "O -2.11 0.86 -3.30", "O -2.61 -3.69 -4.24", "O -1.45 -1.33 -4.73", "O 0.25 2.51 -4.67", "Si -2.27 0.07 -4.70", "O -3.80 -0.34 -5.05", "Si -1.59 -2.88 -5.21", "Si 1.59 1.66 -4.32", "O 2.82 2.71 -4.24", "O -0.93 5.81 -4.23"]}, "run_times": ["the ground state of a slab in VASP, in PBEsol and then r²SCAN and then HSE06, with its answer to a field (149 atoms): 2,466 s on 16 vCPUs (AMD EPYC).", "a core hole of a slab in VASP, in PBEsol and then r²SCAN and then HSE06, 3 runs (149 atoms): 1,026 to 1,145 s each on 16 vCPUs (AMD EPYC, Intel Xeon)."]}